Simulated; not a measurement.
{"material": "amorphous SiO₂/largely crystalline HfO₂ with an oxide layer of 75% Y and 25% Sr", "family": "dipole layers between amorphous silica and largely crystalline hafnia", "design": {"dopant": "Sr", "codopant": "Y", "share": 75}, "added_cations_1e14_per_cm2": {"Sr": 1.81, "Y": 5.44}, "method": "Learned potentials made this structure. NEP89 quenched the two films, and PET-MAD relaxed them, and then, with every mass set to 25 u, melted the middle of the stack at 5000 K, held it at 3200 K for 4.5 ps, cooled it to 1400 K in 9 ps and then to 100 K, and relaxed it. r²SCAN at 500 eV (PAW, Γ point, dipole correction) then relaxed it for up to 12 steps, towards 0.12 eV/Å. Atoms tagged 0 stayed where the potentials put them, and those tagged 2 moved as one body. The undoped stacks' and crystalline oxides' values were calculated beforehand in the DFT code, with the same PAW files. A threshold shift is the vacuum step of a blank, which is the same stack with a layer of HfO₂, less this stack's.", "check_against_measurements": "This method missed its check: for six elements, differences between mean shifts were 0.32 V off, where 0.25 was allowed and predicting no change gives 0.44. That supports a large change's direction, and not its size. The other quantities are unchecked. Measured with Sr alone, in other stacks: the most negative of five caps of unknown dose (Kirsch et al., Applied Physics Letters, 2008), whose shifts were 0.25 to 0.6 V in size (Sivasubramani et al., VLSI Symposium 2007). Measured with Y alone, in other stacks: −0.14 V for 0.1 nm of its oxide, and −0.22 V for 0.7 nm (Zheng et al., IEEE Transactions on Electron Devices, 2022).", "limits": "There is no silicon channel, gate metal or fixed charge, and the layer was put at the interface by hand. The potentials have no explicit long-range electrostatics. PET-MAD's energies favour large dipoles more than r²SCAN's do, so it probably exaggerates differences between layers. The slab's free faces can set its gap. The melt's height is fixed by an assumed volume for each oxide, which the added thickness mostly repeats.", "note": "This is one small glass. Its step scatters from glass to glass by 0.6 to 1.2 V, depending on the layer, so only the mean of many is a prediction. A state's shares are as the DFT code divides it among the atoms, and another division would give other shares.", "zero_of_the_shifts": "The blank only adds HfO₂ to HfO₂, which should shift nothing, yet its vacuum step lies 0.26 ± 0.05 V from that of the stack with no layer, for an unknown cause. So the zero of these shifts is unsure by about that much, and those from the blank were mostly more negative than the measured ones.", "threshold_shift_of_all_cells_V": {"mean": -0.587, "standard_error": 0.08, "cells": 128, "mean_from_the_stack_with_no_layer": -0.322}, "r2SCAN": {"vacuum_step_hafnia_less_silica_eV": -1.879, "slab_gap_eV": 3.724, "highest_filled_state_shares": {"O": 0.93, "Si": 0.03, "Hf": 0.0, "Y": 0.03, "Sr": 0.0}, "lowest_empty_state_shares": {"O": 0.5, "Si": 0.01, "Hf": 0.41, "Y": 0.03, "Sr": 0.05}, "threshold_shift_V": -0.016, "largest_force_left_eV_per_angstrom": 0.08, "dopants": {"Sr": {"effective_coordination_number": 6.81, "oxygen_bond_angstrom": 2.62, "share_of_its_oxygens_on_Si": 0.13, "share_of_its_oxygens_on_Hf": 0.87}, "Y": {"effective_coordination_number": 5.47, "oxygen_bond_angstrom": 2.254, "share_of_its_oxygens_on_Si": 0.64, "share_of_its_oxygens_on_Hf": 0.44}}, "Si_O_Si_bridges": 39, "oxygens_on_one_Si": 17, "O_O_bonds": 0}, "structure_from_the_learned_potentials": {"cell_angstrom": [10.5, 10.5, 29.0], "elements": "O O O O Si Si O Si Si Si Si O O Si O O O O Si O O O Si O O O Si Si O Si Si Si Si O O O O Si O O O Si O Si O O O O Si O O O O O O Si Si O Si O O O O O Si O O O O Si O O Hf O O O O O O O O O O O O O O Hf O Hf O Hf O O Hf O O O O O Hf Hf O Hf O O O O O Hf O Hf Hf Hf O Hf O Hf O Hf O O O O O O Hf Hf Hf O Hf O O O Hf Hf Hf O O O O Hf Hf O O Y O O O Y Y Y O Y Y Sr O O O O Sr O O", "tags": "1110011010111111010010010010010001010111011110111000001101001110101001011121111211222112221122121211212122222221122212121212111222121121211211121111111111111111111", "positions_angstrom": [[1.411, 3.23, 10.433], [8.827, 7.99, 14.346], [6.355, 7.546, 18.583], [1.158, 9.436, 7.188], [10.282, 9.322, 7.994], [7.321, 7.291, 14.457], [5.067, 0.917, 13.083], [3.871, 9.848, 6.502], [3.593, 0.436, 16.362], [7.702, 5.45, 6.454], [3.584, 0.337, 9.337], [4.436, 6.788, 10.924], [1.038, 5.738, 11.037], [9.336, 9.39, 13.582], [2.984, 9.753, 13.133], [9.006, 5.871, 12.147], [6.388, 6.367, 6.255], [0.272, 0.984, 11.426], [8.786, 3.986, 8.847], [4.925, 8.612, 6.332], [10.235, 4.682, 9.008], [4.45, 1.598, 8.824], [5.206, 7.167, 7.015], [8.351, 0.775, 10.489], [5.641, 7.363, 8.58], [8.546, 9.056, 5.414], [3.802, 6.136, 12.246], [4.771, 2.083, 7.311], [7.656, 3.997, 5.719], [1.143, 4.67, 9.771], [1.164, 9.407, 5.576], [3.706, 4.853, 7.911], [9.131, 0.048, 5.817], [4.858, 4.942, 9.09], [3.899, 6.18, 6.975], [8.375, 3.421, 10.293], [9.299, 10.493, 7.447], [7.384, 6.051, 11.964], [3.554, 7.028, 13.468], [6.838, 7.277, 12.903], [9.624, 7.906, 7.534], [9.677, 10.412, 10.833], [5.267, 4.837, 17.701], [7.602, 2.136, 11.026], [4.141, 10.282, 10.754], [0.422, 7.996, 5.168], [2.076, 0.864, 9.606], [6.938, 6.218, 10.437], [5.475, 6.295, 9.759], [3.931, 3.467, 7.079], [6.352, 2.299, 7.178], [4.395, 0.877, 6.267], [0.125, 0.099, 5.111], [2.744, 9.601, 5.318], [9.328, 9.301, 11.968], [1.616, 1.715, 10.894], [9.46, 7.758, 5.898], [7.702, 2.258, 12.672], [7.792, 2.586, 6.525], [8.871, 6.288, 5.678], [6.409, 8.099, 15.489], [6.066, 2.325, 10.704], [0.284, 9.654, 14.191], [8.246, 1.367, 5.535], [3.8, 0.287, 12.295], [8.867, 2.793, 7.736], [2.822, 1.685, 12.031], [2.251, 5.004, 8.609], [7.91, 5.144, 8.059], [0.15, 5.64, 12.436], [3.472, 9.816, 8.09], [10.295, 9.548, 9.593], [7.199, 1.606, 18.631], [0.699, 2.371, 16.63], [1.535, 9.441, 23.886], [2.996, 4.668, 15.202], [5.669, 3.172, 14.837], [3.586, 7.844, 18.086], [6.001, 10.329, 18.996], [6.777, 5.943, 23.889], [8.381, 6.149, 20.122], [7.49, 3.514, 17.974], [1.849, 7.691, 22.07], [9.592, 9.446, 23.837], [9.589, 5.95, 23.844], [9.188, 1.509, 18.075], [3.097, 2.341, 20.206], [5.63, 0.693, 23.458], [4.38, 4.2, 21.876], [8.222, 5.947, 22.367], [8.315, 10.434, 14.215], [4.54, 7.394, 19.737], [4.379, 0.694, 21.871], [7.105, 4.195, 22.074], [6.517, 9.131, 17.191], [7.104, 0.695, 22.073], [3.131, 5.882, 20.165], [4.335, 5.953, 23.834], [3.449, 9.347, 20.213], [0.627, 6.633, 13.606], [5.633, 4.195, 23.461], [9.968, 0.991, 19.861], [7.103, 7.695, 22.076], [4.301, 4.136, 19.591], [1.852, 0.693, 22.069], [9.632, 0.695, 21.883], [9.591, 2.445, 23.838], [6.778, 9.445, 23.889], [1.85, 4.197, 22.064], [2.967, 9.443, 22.353], [4.336, 9.446, 23.826], [4.386, 0.644, 19.822], [1.883, 2.125, 18.227], [0.387, 0.693, 23.464], [9.631, 4.197, 21.884], [5.629, 7.694, 23.462], [8.258, 2.095, 20.288], [0.388, 4.194, 23.465], [0.501, 2.747, 19.508], [0.385, 7.692, 23.468], [0.926, 0.094, 18.674], [1.534, 5.94, 23.888], [8.718, 9.694, 20.139], [1.534, 2.447, 23.88], [5.702, 5.588, 20.046], [7.316, 0.437, 16.871], [7.078, 5.478, 18.535], [2.97, 5.945, 22.356], [8.22, 9.445, 22.365], [4.337, 2.446, 23.825], [9.048, 7.933, 19.344], [6.778, 2.444, 23.885], [2.377, 9.893, 16.195], [3.014, 3.742, 18.001], [8.222, 2.444, 22.364], [1.844, 8.746, 17.998], [2.969, 2.446, 22.351], [9.117, 5.454, 17.744], [0.475, 7.699, 19.143], [9.632, 7.692, 21.883], [1.023, 7.817, 16.473], [4.348, 3.789, 16.182], [9.343, 3.388, 16.995], [4.379, 7.693, 21.873], [5.036, 10.348, 16.045], [1.428, 3.412, 14.678], [6.697, 4.746, 12.588], [8.556, 8.458, 17.445], [5.495, 2.437, 19.417], [9.837, 6.603, 15.909], [5.184, 3.096, 12.452], [6.647, 1.118, 14.721], [7.782, 5.848, 15.041], [2.044, 8.343, 14.376], [8.445, 3.972, 13.827], [0.411, 5.173, 19.92], [10.262, 4.519, 15.544], [3.286, 1.956, 15.83], [0.129, 4.085, 12.973], [3.605, 4.588, 12.202], [9.814, 0.037, 16.28], [3.453, 0.724, 18.016], [8.455, 2.551, 15.482]]}, "structure_after_r2SCAN": {"cell_angstrom": [10.5, 10.5, 29.0], "elements": "O O O O Si Si O Si Si Si Si O O Si O O O O Si O O O Si O O O Si Si O Si Si Si Si O O O O Si O O O Si O Si O O O O Si O O O O O O Si Si O Si O O O O O Si O O O O Si O O Hf O O O O O O O O O O O O O O Hf O Hf O Hf O O Hf O O O O O Hf Hf O Hf O O O O O Hf O Hf Hf Hf O Hf O Hf O Hf O O O O O O Hf Hf Hf O Hf O O O Hf Hf Hf O O O O Hf Hf O O Y O O O Y Y Y O Y Y Sr O O O O Sr O O", "tags": "1110011010111111010010010010010001010111011110111000001101001110101001011121111211222112221122121211212122222221122212121212111222121121211211121111111111111111111", "positions_angstrom": [[1.44, 3.188, 10.403], [8.896, 7.848, 14.274], [6.547, 7.316, 18.516], [1.158, 9.436, 7.188], [10.282, 9.322, 7.994], [7.403, 7.134, 14.4], [5.07, 0.864, 13.088], [3.871, 9.848, 6.502], [3.771, 0.233, 16.291], [7.702, 5.45, 6.454], [3.6, 0.329, 9.334], [4.478, 6.741, 10.915], [1.103, 5.7, 11.02], [9.406, 9.243, 13.514], [3.033, 9.653, 13.088], [9.074, 5.786, 12.084], [6.388, 6.367, 6.255], [0.235, 0.979, 11.415], [8.786, 3.986, 8.847], [4.925, 8.612, 6.332], [10.234, 4.668, 9.033], [4.45, 1.598, 8.824], [5.206, 7.167, 7.015], [8.34, 0.698, 10.434], [5.641, 7.363, 8.58], [8.546, 9.056, 5.414], [3.873, 6.039, 12.217], [4.771, 2.083, 7.311], [7.656, 3.997, 5.719], [1.16, 4.634, 9.756], [1.164, 9.407, 5.576], [3.706, 4.853, 7.911], [9.131, 0.048, 5.817], [4.881, 4.924, 9.066], [3.899, 6.18, 6.975], [8.38, 3.365, 10.277], [9.299, 10.493, 7.447], [7.45, 5.948, 11.911], [3.665, 6.888, 13.477], [6.889, 7.158, 12.859], [9.624, 7.906, 7.534], [9.679, 10.372, 10.807], [5.416, 4.63, 17.66], [7.609, 2.062, 10.975], [4.179, 10.282, 10.745], [0.422, 7.996, 5.168], [2.087, 0.813, 9.638], [6.975, 6.148, 10.398], [5.51, 6.268, 9.734], [3.931, 3.467, 7.079], [6.352, 2.299, 7.178], [4.395, 0.877, 6.267], [0.125, 0.099, 5.111], [2.744, 9.601, 5.318], [9.359, 9.215, 11.905], [1.606, 1.679, 10.901], [9.46, 7.758, 5.898], [7.733, 2.13, 12.624], [7.792, 2.586, 6.525], [8.871, 6.288, 5.678], [6.496, 7.908, 15.454], [6.068, 2.268, 10.69], [0.364, 9.482, 14.107], [8.246, 1.367, 5.535], [3.813, 0.24, 12.286], [8.867, 2.793, 7.736], [2.774, 1.618, 12.084], [2.251, 5.004, 8.609], [7.91, 5.144, 8.059], [0.203, 5.54, 12.391], [3.472, 9.816, 8.09], [10.338, 9.532, 9.586], [7.391, 1.402, 18.553], [0.865, 2.233, 16.544], [1.782, 9.168, 23.809], [3.098, 4.472, 15.142], [5.787, 3.042, 14.809], [3.762, 7.605, 17.996], [6.209, 10.099, 18.927], [7.024, 5.67, 23.812], [8.599, 5.886, 20.048], [7.655, 3.305, 17.893], [2.096, 7.418, 21.992], [9.839, 9.173, 23.759], [9.836, 5.677, 23.766], [9.391, 1.336, 17.997], [3.313, 2.075, 20.136], [5.877, 0.42, 23.38], [4.626, 3.928, 21.799], [8.468, 5.674, 22.29], [8.414, 10.299, 14.162], [4.723, 7.145, 19.645], [4.626, 0.42, 21.794], [7.352, 3.922, 21.996], [6.717, 8.932, 17.14], [7.351, 0.422, 21.996], [3.335, 5.629, 20.093], [4.582, 5.68, 23.757], [3.664, 9.083, 20.139], [0.684, 6.494, 13.591], [5.88, 3.922, 23.384], [10.162, 0.734, 19.768], [7.35, 7.422, 21.998], [4.504, 3.884, 19.528], [2.099, 0.42, 21.992], [9.878, 0.422, 21.806], [9.838, 2.172, 23.761], [7.025, 9.172, 23.812], [2.097, 3.924, 21.986], [3.214, 9.17, 22.276], [4.583, 9.173, 23.749], [4.585, 0.395, 19.742], [2.057, 1.879, 18.128], [0.634, 0.42, 23.387], [9.878, 3.924, 21.807], [5.876, 7.421, 23.384], [8.463, 1.827, 20.217], [0.634, 3.921, 23.388], [0.733, 2.467, 19.471], [0.632, 7.419, 23.39], [1.103, -0.144, 18.549], [1.78, 5.667, 23.81], [8.95, 9.417, 20.057], [1.781, 2.174, 23.803], [5.912, 5.338, 19.989], [7.51, 0.239, 16.807], [7.254, 5.254, 18.474], [3.217, 5.672, 22.279], [8.466, 9.172, 22.288], [4.584, 2.173, 23.748], [9.254, 7.662, 19.243], [7.025, 2.172, 23.808], [2.559, 9.69, 16.107], [3.172, 3.519, 17.963], [8.468, 2.172, 22.286], [2.019, 8.514, 17.903], [3.216, 2.173, 22.274], [9.285, 5.267, 17.651], [0.68, 7.447, 19.047], [9.879, 7.419, 21.806], [1.165, 7.632, 16.378], [4.451, 3.622, 16.145], [9.496, 3.214, 16.89], [4.626, 7.42, 21.796], [5.224, 10.182, 15.98], [1.54, 3.252, 14.539], [6.787, 4.633, 12.534], [8.744, 8.252, 17.359], [5.683, 2.191, 19.331], [9.964, 6.442, 15.8], [5.245, 3.023, 12.468], [6.748, 0.976, 14.659], [7.886, 5.694, 14.97], [2.136, 8.204, 14.307], [8.537, 3.828, 13.757], [0.659, 4.912, 19.857], [10.364, 4.343, 15.424], [3.444, 1.764, 15.812], [0.195, 3.972, 12.876], [3.66, 4.496, 12.147], [9.96, -0.126, 16.19], [3.632, 0.469, 17.951], [8.576, 2.381, 15.399]]}, "run_times": ["melt and quench of 2 cells with the learned potential PET-MAD, 64 runs (163 atoms): 2,223 to 6,086 s each on 4 vCPUs (AMD EPYC, Intel Xeon).", "r²SCAN relaxation, 128 runs (163 atoms): 107 to 1,267 s each on 16 vCPUs (AMD EPYC, Intel Xeon).", "HSE06 single point, 4 runs (163 atoms): 440 to 743 s each on 16 vCPUs (AMD EPYC)."]}